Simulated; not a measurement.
{"formula": "K(NH3)2Cl", "space_group": "C2/c", "property": "spin–orbit splittings at the band edges", "method": {"name": "r²SCAN with spin–orbit coupling", "program": "dft", "known_error": "In our tests on 11 semiconductors with no atom heavier than tellurium, r²SCAN's split-off energies were typically 5% under the measured ones (in Carrier and Wei, arXiv:cond-mat/0403409), while its gaps are usually too narrow, and its spin splittings have had only one test against measurement (Sakano et al., arXiv:1205.3005)."}, "notes": ["The bands, and so the gap, were made self-consistent with spin–orbit coupling, with no atom moved.", "The crystal has an inversion, which with time reversal keeps every level twofold, so no band's spins are split.", "Coordinates of k are in the reciprocal axes of the conventional cell.", "The remaining notes are on the crystal's structure and ground state.", "The gap in r²SCAN+rVV10 is typically 20 to 30% too narrow, by our tests."], "structure": {"cell": {"a": 6.285, "b": 12.637, "c": 6.304, "beta": 116.12}, "sites": [["K", "4e", 0, 0.2191, 0.25], ["N", "8f", 0.2234, 0.0855, 0.667], ["H", "8f", 0.0486, 0.0727, 0.6179], ["H", "8f", 0.2035, 0.4864, 0.3353], ["H", "8f", 0.2064, 0.3936, 0.1585], ["Cl", "4e", 0, 0.6645, 0.25]], "relaxed_in": "r²SCAN+rVV10", "starting_structure": "a calculated one from the Alexandria database"}, "values": {"r²SCAN_gap_without_the_coupling_eV": 5.15, "r²SCAN_gap_with_the_coupling_eV": 5.15, "valence_top_at": "near k = (0.5, 0, −0.17)", "conduction_bottom_at": "Γ", "valence_spin_splitting_meV": 0, "valence_spin_splitting_coefficient_α_eV_Å": 0, "conduction_spin_splitting_meV": 0, "conduction_spin_splitting_coefficient_α_eV_Å": 0}, "ground_state": {"method": "r²SCAN+rVV10", "program": "dft", "energy_above_hull_meV_per_atom": 27, "magnetic_order": "none"}, "notes_on_the_results": {"notes": ["Without the coupling, neither edge is a threefold level that lies clear of the other bands, so no split-off energy is given."]}, "run_times": {"this_property": ["r²SCAN single point (20 atoms, 48 k-points): 11 s on 4 vCPUs (Intel Xeon).", "r²SCAN single point (20 atoms, 192 k-points): 4 s on 16 vCPUs (AMD EPYC).", "r²SCAN single point with band energies, 2 runs (20 atoms, 48 k-points): 8 s (bands at 40 k-points) and 11 s (bands at 98 k-points) on 16 vCPUs (Intel Xeon).", "r²SCAN single point with band energies (20 atoms, 48 k-points, bands at 10 k-points): 6 s on 4 vCPUs (Intel Xeon).", "r²SCAN+SOC single point with band energies (20 atoms, 48 k-points, with a search for the band edges over many further k-points): 17 s on 16 vCPUs (Intel Xeon).", "Together these used 12 vCPU-minutes."]}}